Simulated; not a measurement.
{"formula": "Ba6Sr2RhPt", "space_group": "Fm-3m", "property": "orbital make-up of the electronic states", "method": {"name": "r²SCAN, with Löwdin's projections of the states", "program": "our DFT code", "known_error": "In our tests on 61 crystals, our DFT code and VASP agreed within 0.05 eV on a centre and 1 point on a share nine times in ten, but another choice of orbitals often changes a share by 10 to 60% of itself, and typically moves a centre by 0.1 eV, or by 0.3 for an early metal's d and 0.7 for a metal's p."}, "notes": ["Our DFT code projects the states on free atoms' orbitals, made orthogonal by Löwdin's method, and our own script averages over energy, so counts and shares are approximate.", "A shell's centre is the mean energy of the middle 80% of its filled states, over all its element's atoms, and its marks are the means around their 10% and 90% points. Its count includes its share of the bonds, so a formally empty shell has one too.", "Energies are from the Fermi level, and states are counted down to −12 eV, or −17 for Ba 5p. A shell may have gaps between its marks, so its centre is a mean and needn't be a level. Weight in a distant band can pull a mark far out, and the centre too.", "Densities of states are of both spins, and are converged to about 5%, except beside narrow peaks and in dips. Those at the Fermi level are averaged over about 0.1 eV, so beside a steep edge they take in its tail.", "The rest of the states lies in shells that aren't named, such as most elements' outer s, or in no orbital, as between the atoms. Most metals' empty p shells aren't projected on, so their neighbours' counts and shares take in part of that weight.", "The empty d shells of Ba and Sr are projected on for the shares, and not for the counts.", "The d shells of Ba and Sr are wide enough to take in part of the neighbours' states, so their weight at the Fermi level can be too high.", "These states are calculated without spin–orbit coupling, which would split Ba 5p and Pt 5d."], "values": {"filled_shells": {"Ba 5p": {"electrons_per_atom": 6.0, "centre_eV": -14.09, "lower_mark_eV": -14.2, "upper_mark_eV": -13.9}, "Rh 4d": {"electrons_per_atom": 9.1, "centre_eV": -1.57, "lower_mark_eV": -1.7, "upper_mark_eV": -1.2}, "Pt 5d": {"electrons_per_atom": 9.5, "centre_eV": -2.73, "lower_mark_eV": -2.8, "upper_mark_eV": -2.6}}, "states_at_the_fermi_level_per_eV_per_atom": 0.93, "mean_states_per_eV_per_atom_in_ranges_from_the_fermi_level": {"−1.5 to 0 eV": 0.92, "−0.3 to 0 eV": 0.77, "0 to 0.3 eV": 0.74, "0 to 1.5 eV": 1.42}, "shares_at_the_fermi_level_percent": {"Ba 5d": 53, "Sr 4d": 20, "Rh 4d": 1, "Pt 5d": 1, "the rest": 25}, "states_at_the_fermi_level_per_eV_per_atom_of_its_element": {"Ba 5d": 0.82, "Sr 4d": 0.91, "Rh 4d": 0.12, "Pt 5d": 0.07}}, "structure": {"cell": {"a": 12.608}, "sites": [["Ba", "24e", 0.2472, 0, 0], ["Sr", "8c", 0.25, 0.25, 0.25], ["Rh", "4a", 0, 0, 0], ["Pt", "4b", 0.5, 0.5, 0.5]], "relaxed_in": "r²SCAN", "starting_structure": "a calculated one from the Alexandria database"}, "ground_state": {"method": "r²SCAN", "program": "our DFT code", "energy_above_hull_meV_per_atom": 58, "magnetic_order": "none"}, "notes_on_the_results": {"notes": ["Within 1.5 eV of the Fermi level the density of states, per eV and atom and averaged over about 0.1 eV, is highest (2.29) at +1.00 eV. Within 1.5 eV of the Fermi level it is lowest (0.080) at −0.80 eV."]}, "run_times": {"this_property": ["Our DFT code, r²SCAN single point with density of states, 2 runs (10 atoms, 5×5×5 k-mesh, 9×9×9 k-mesh for the density of states): 14 to 18 s each on 16 vCPUs (AMD EPYC).", "Of these, the runs added for the analysis of the shells (methods run: r²SCAN) used 3.7 vCPU-minutes.", "Of these, the runs added for the analysis of the Fermi level (methods run: r²SCAN) used 4.8 vCPU-minutes.", "A calculation may also rest on runs that weren't added for it."]}}